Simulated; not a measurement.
{"formula": "Ag2PdP2O7", "space_group": "C2/c", "property": "surface energy and band edges", "of": {"face": "(1 1 0)", "termination": "O (out of 3 O), with O at 1.21 Å, AgP at 1.36 Å, O at 1.85 Å, 2 O (out of 3 O) at 2.13 Å and P at 2.42 Å beneath it as cut"}, "method": {"name": "r²SCAN on a slab, with HSE06 for the band edges that are marked so", "program": "dft", "known_error": "In our tests on ten faces, ionisation energies were on average 0.4 eV off in HSE06 and 0.8 in r²SCAN, and up to 1.1 and 1.7 too low (MgO), and seven faces' affinities 0.3 and 0.4 eV off on average, and up to 0.9 and 1.2; the surface energy is untested."}, "notes": ["The cut isn't flat, but goes round some atoms.", "The slab is bare and stoichiometric. A learned potential (PET-OMat) chose its cut and starting positions, from which r²SCAN relaxed it, with its middle held. A reconstruction may have been missed.", "The remaining notes are on the crystal's structure and ground state.", "r²SCAN puts Cu's and Ag's filled d levels too high, so such a compound's gap is typically 0.8 to 1.5 eV too narrow, and can close."], "structure": {"cell": {"a": 16.272, "b": 5.554, "c": 8.56, "beta": 120.67}, "sites": [["Ag", "8f", 0.2435, 0.2056, 0.291], ["Pd", "4a", 0, 0, 0], ["P", "8f", 0.1023, 0.3429, 0.849], ["O", "4e", 0, 0.5245, 0.25], ["O", "8f", 0.1061, 0.1908, 0.003], ["O", "8f", 0.1068, 0.1918, 0.7028], ["O", "8f", 0.1792, 0.4692, 0.424]], "relaxed_in": "r²SCAN", "starting_structure": "a measured one from the Crystallography Open Database", "slab": {"atoms": 72, "thickness_A": 15.5, "surface_cell": {"a": 8.56, "b": 8.6, "gamma": 118.9}}}, "values": {"surface_energy_J_per_m2": 0.44, "ionisation_energy_eV": 7.28, "electron_affinity_eV": 5.72, "ionisation_energy_hse06_eV": 8.34, "electron_affinity_hse06_eV": 5.2, "gap_at_face_eV": 1.56, "tensile_surface_stress_averaged_over_directions_N_per_m": 1.0, "outer_atoms_move_out_from_slab_middle_A": {"O": -0.24}}, "ground_state": {"method": "r²SCAN", "program": "dft", "energy_above_hull_meV_per_atom": 0, "magnetic_order": "none"}, "notes_on_the_results": {"notes": ["The cut breaks 12.4 Ag–O (2.31 to 2.48 Å) bonds per nm², besides 3.1 Ag–O (3.01 Å) contacts, for the two new faces together."]}, "run_times": {"this_property": ["The learned potential PET-OMat, first guess at the structure, which DFT may not use (24 atoms): 8 s on 4 vCPUs (AMD EPYC).", "The learned potential PET-OMat, screening and relaxations of candidate slabs, 3 runs (at most 128 atoms): from 3.1 min (1 face) to 15 min (15 faces) on 16 vCPUs (AMD EPYC), summing to 23 min.", "r²SCAN relaxation in a fixed cell, 5 runs (cell with vacuum): from 31 s (48 atoms, 4 k-points, 6 steps) to 2.4 min (144 atoms, 4 k-points, 7 steps) on 16 vCPUs (Intel Xeon), summing to 5.7 min.", "r²SCAN single point, 8 runs: from 11 s (48 atoms, 4 k-points, cell with vacuum) to 89 s (144 atoms, 6 k-points, cell with vacuum) on 16 vCPUs, summing to 5.4 min.", "r²SCAN single point, 2 runs (24 atoms): 24 s (48 k-points) and 29 s (45 k-points) on 4 vCPUs (Intel Xeon).", "r²SCAN single point with band energies, 2 runs (cell with vacuum): 1.7 min (72 atoms, 9 k-points, bands at 20 k-points) and 2.4 min (144 atoms, 6 k-points, bands at 17 k-points) on 16 vCPUs.", "r²SCAN single point with band energies, 2 runs (24 atoms, bands at 1 k-point): 19 s (30 k-points) and 20 s (36 k-points) on 4 vCPUs (Intel Xeon).", "HSE06 single point with band energies (24 atoms, 36 k-points, bands at 3 k-points): 38 s on 16 vCPUs (AMD EPYC).", "HSE06 single point, 2 runs (4 k-points, cell with vacuum): 87 s (48 atoms) and 1.8 min (96 atoms) on 16 vCPUs.", "Together these used 11 vCPU-hours.", "These runs were for 3 cuts of its faces together."]}}